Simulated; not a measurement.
{"formula": "Cs6CdF8", "space_group": "R-3", "property": "spin–orbit splittings at the band edges", "method": {"name": "r²SCAN with spin–orbit coupling", "program": "dft", "known_error": "In our tests on 11 semiconductors with no atom heavier than tellurium, r²SCAN's split-off energies were typically 5% under the measured ones (in Carrier and Wei, arXiv:cond-mat/0403409), while its gaps are usually too narrow, and its spin splittings have had only one test against measurement (Sakano et al., arXiv:1205.3005)."}, "notes": ["The bands, and so the gap, were made self-consistent with spin–orbit coupling, with no atom moved.", "The crystal has an inversion, which with time reversal keeps every level twofold, so no band's spins are split.", "Coordinates of k are in the reciprocal axes of the conventional cell.", "The remaining notes are on the crystal's structure and ground state.", "The gap of a halide in r²SCAN is typically 25 to 35% too narrow, by our tests."], "values": {"r²SCAN_gap_without_the_coupling_eV": 5.67, "r²SCAN_gap_with_the_coupling_eV": 5.66, "valence_top_at": "zone-boundary point k = (0, 0, 1.5)", "conduction_bottom_at": "Γ", "valence_spin_splitting_meV": 0, "valence_spin_splitting_coefficient_α_eV_Å": 0, "conduction_spin_splitting_meV": 0, "conduction_spin_splitting_coefficient_α_eV_Å": 0}, "structure": {"cell": {"a": 8.474, "c": 17.424}, "sites": [["Cs", "18f", 0.0226, 0.4053, 0.913], ["Cd", "3a", 0, 0, 0], ["F", "6c", 0, 0, 0.343], ["F", "18f", 0.0106, 0.2259, 0.0735]], "relaxed_in": "r²SCAN", "starting_structure": "a calculated one from the Alexandria database"}, "ground_state": {"method": "r²SCAN", "program": "dft", "energy_above_hull_meV_per_atom": 49, "magnetic_order": "none"}, "notes_on_the_results": {"notes": ["Without the coupling, neither edge is a threefold level that lies clear of the other bands, so no split-off energy is given."]}, "run_times": {"this_property": ["r²SCAN+SOC single point with band energies (15 atoms, 3×3×3 k-mesh, with a search for the band edges over many further k-points): 7 s on 16 vCPUs (AMD EPYC)."]}}